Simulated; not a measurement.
{"formula": "CaCuO2", "space_group": "P2_1/c", "property": "band gap", "method": {"name": "HSE06, without phonons or spin–orbit coupling", "program": "dft", "known_error": "In our tests on nine magnetic oxides of copper, HSE06's gap was always wider than the measured one, by 1.4 eV on average."}, "notes": ["Whether the gap is direct is judged in the zone of the magnetic cell, which is twice as large as the crystal's primitive cell and folds its bands.", "Excitations within a partly filled d shell can absorb light far below this gap.", "The remaining notes are on the crystal's structure and ground state.", "r²SCAN can choose the wrong magnetic order, or give one to a crystal that really has none."], "caution": "The crystal's structure or ground state is in some doubt; see the notes after the results.", "values": {"band_gap_eV": 3.4, "gap_type": "indirect", "least_direct_gap_eV": 3.45, "sizes_of_the_largest_moments_within_atomic_spheres_μB": {"Cu": 0.68, "O": 0.15}}, "measured": ["Measured on CaCuO2 (P4/mmm): band gap 1.5 eV.", "Measured on CaCuO2 (P4/mmm): ordered moment 0.51 μB (for Cu)."], "structure": {"cell": {"a": 3.303, "b": 10.734, "c": 5.403, "beta": 94.7}, "sites": [["Ca", "4e", 0.1831, 0.1367, 0.4348], ["Cu", "4e", 0.3723, 0.6209, 0.5414], ["O", "4e", 0.3019, 0.7355, 0.8131], ["O", "4e", 0.3513, 0.5087, 0.2582]], "relaxed_in": "r²SCAN", "starting_structure": "a calculated one from the Alexandria database"}, "ground_state": {"method": "r²SCAN", "program": "dft", "energy_above_hull_meV_per_atom": 27, "band_gap_eV": 1.27, "magnetic_order": "antiferromagnetic"}, "notes_on_the_results": {"notes": ["The remaining notes are on the crystal's structure and ground state.", "The crystal's relaxation began in space group Pnma with 16 atoms in the primitive cell, and didn't keep that symmetry.", "Another structure of this formula, one from the Materials Project in space group P4/mmm, lies 19 meV per atom below the crystal."]}, "run_times": {"this_property": ["HSE06 single point with band energies (32 atoms, 24 k-points, bands at 4 k-points, spin-polarised): 97 s on 16 vCPUs (AMD EPYC)."]}}